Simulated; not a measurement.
{"material": "amorphous Ge₄₀S₆₀", "nominal_atomic_percent": {"Ge": 40.0, "S": 60.0}, "how_its_cells_were_made": "A learned potential (a NEP) cooled 6 melts of about 100 atoms (starting temperature 1200 K) at 0.7 K/ps, under 0.3 GPa, and another, PET-MAD, annealed them. VASP, in r²SCAN+rVV10 without spin, then relaxed each glass's atoms and volume at 0 K. The melts were cooled under a load, which was chosen to bring six trial glasses near their measured densities. So fast a quench leaves more disorder than a real glass has, and the composition may really crystallise or unmix.", "cell": "Number 2 of 6. One cell's values scatter about the glass's.", "atoms_in_the_cell": {"Ge": 40, "S": 60}, "structure": {"method": "A learned potential's quench, last relaxed in r²SCAN+rVV10 by our DFT code.", "cubic_cell_side_angstrom": 13.619, "positions_angstrom": {"Ge": [[3.7, 12.93, 3.91], [7.75, 8.55, 4.81], [8.38, 0.03, 9.23], [2.24, 5.45, 6.08], [8.97, 5.07, 4.21], [0.39, 10.51, 10.71], [11.29, 9.14, 12.25], [7.99, 6.09, 9.75], [4.65, 13.58, 7.25], [13.04, 2.02, 0.61], [6.58, 12.83, 12.19], [1.61, 13.36, 0.22], [7.1, 9.16, 12.49], [2.15, 2.16, 8.29], [10.81, 11.17, 3.11], [4.33, 5.4, 2.23], [6.02, 10.71, 5.82], [8.55, 13.5, 1.45], [4.59, 7.88, 13.51], [10.3, 1.06, 6.32], [5.58, 5.62, 4.66], [0.19, 12.79, 3.37], [12.68, 9.25, 8.05], [9.62, 3.23, 1.38], [12.43, 5.56, 4.55], [3.78, 2.57, 1.33], [9.09, 1.48, 12.23], [1.68, 3.17, 11.85], [5.85, 4.09, 9.03], [2.35, 2.65, 4.43], [10.19, 8.22, 10.21], [3.76, 10.5, 12.41], [10.92, 2.95, 9.04], [0.22, 11.28, 7.26], [12.21, 7.68, 1.9], [3.29, 4.25, 9.11], [12.48, 12.89, 5.72], [0.65, 8.44, 5.11], [7.1, 2.01, 8.27], [10.05, 9.03, 2.09]], "S": [[4.0, 4.07, 5.65], [1.79, 10.06, 6.09], [10.02, 13.49, 13.44], [0.57, 4.01, 5.57], [2.41, 4.02, 2.41], [13.22, 0.4, 12.78], [4.42, 12.44, 11.6], [0.9, 1.15, 2.2], [12.78, 7.57, 6.54], [6.93, 4.62, 10.98], [11.51, 2.32, 2.18], [9.18, 12.67, 3.39], [3.03, 6.69, 0.82], [11.51, 10.85, 5.19], [9.0, 2.92, 7.48], [6.83, 12.24, 0.72], [6.31, 1.12, 6.33], [5.39, 3.95, 0.79], [4.51, 9.95, 0.8], [6.63, 7.11, 13.5], [9.19, 6.97, 5.42], [9.05, 5.32, 1.96], [8.24, 10.42, 5.89], [4.61, 1.17, 2.88], [7.89, 8.33, 10.28], [3.0, 4.84, 11.28], [5.17, 11.45, 7.73], [12.13, 1.59, 7.69], [0.17, 3.92, 13.32], [9.41, 12.78, 7.53], [2.84, 13.52, 5.88], [5.71, 12.0, 4.01], [7.12, 3.92, 4.58], [4.01, 0.89, 9.12], [4.35, 8.62, 11.35], [3.07, 1.66, 13.01], [0.1, 8.46, 9.9], [2.2, 11.71, 2.85], [10.17, 0.95, 10.35], [7.9, 1.94, 1.97], [10.74, 3.96, 4.92], [9.81, 3.5, 12.79], [10.23, 6.01, 9.82], [12.58, 5.55, 2.2], [9.54, 9.7, 13.57], [12.71, 7.8, 13.3], [7.89, 8.64, 2.58], [7.86, 11.9, 10.61], [0.83, 2.03, 10.18], [6.85, 1.43, 12.04], [5.55, 8.56, 5.31], [1.23, 11.93, 9.22], [1.53, 10.53, 12.64], [10.48, 9.49, 8.44], [6.83, 5.81, 7.89], [2.55, 6.19, 8.13], [12.03, 11.14, 11.58], [0.03, 9.05, 3.02], [2.28, 6.99, 4.52], [12.39, 12.0, 1.76]]}}, "density": {"method": "The volume that VASP's r²SCAN+rVV10 gave after the learned potential's quench.", "known_error": "It was about 4% under the measured density in 32 chalcogenide glasses and films.", "g_per_cm3": 3.17}, "thermal_conductivity": {"method": "Calculated by the harmonic theory of Allen and Feldman, in r²SCAN+rVV10 without spin, by our plane-wave PAW DFT code. That relaxed the cell's atoms again at its volume, to 0.003 eV/Å, and found its force constants by perturbation theory, at 300 eV and Γ. They were interpolated to 4×4×4 wavevectors, with the long-ranged forces of the Born charges. A mode's diffusivity sums its couplings to the others by the heat flux, and we gave that sum's delta function a Gaussian's standard deviation of 0.59 meV, which is four spacings of the lower half of the modes. The modes have Bose–Einstein statistics, and the structure is frozen at every temperature. Anharmonicity, the long free paths of sound waves, any electrons' heat and a film's interfaces are left out.", "known_error": "It usually reads low, and it failed its check on changes. For about 35 chalcogenide glasses and films at room temperature, it gave a median of about 0.75 of the measured value, and 0.6 to 1.15 for eight in ten. Most bulk selenides read about 0.7, as did Ge₂Sb₂Te₅, the best-measured film, while one laboratory's films and two Te-rich glasses mostly read high. It followed the changes among bulk Ge–Ga–Se glasses, but among like tellurides it did worse than assuming none. Other temperatures are unchecked, and many such glasses soften or crystallise below 600 K.", "at_300_k_w_per_m_k": 0.255, "along_x_y_and_z_at_300_k_w_per_m_k": [0.253, 0.254, 0.259], "by_temperature_w_per_m_k": {"100 K": 0.202, "150 K": 0.228, "200 K": 0.242, "250 K": 0.25, "300 K": 0.255, "400 K": 0.261, "500 K": 0.263, "600 K": 0.265}}, "dielectric_response": {"method": "Perturbation theory in r²SCAN+rVV10 by our DFT code, on one shifted k-point, with the ions' part from the harmonic modes at Γ. One soft mode can dominate that part in a cell.", "known_error": "These weren't checked against measurements, and defect levels in a quenched cell's gap can inflate them. In 99 chalcogenide cells the electronic constant was a median 6% above that of a method in VASP, and the static one 9%.", "electronic_dielectric_constant": 6.31, "static_dielectric_constant": 11.5, "mean_born_charges_e": {"Ge": 2.36, "S": -1.57}}, "run_times": ["r²SCAN+rVV10 relaxation, perturbation theory with a field and Allen–Feldman sums in our DFT code (100 atoms): 555 s on 16 vCPUs (AMD EPYC)."]}